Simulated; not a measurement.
{"formula": "ScCo2NiC", "space_group": "P4/mmm", "property": "magnetic ordering temperature, exchange couplings and magnons", "method": {"name": "r²SCAN linear response, with a classical Monte Carlo", "program": "The DFT code and UppASD 6.0.2"}, "notes": ["The spins are turned slightly, with all the electrons free to relax, and the energy is mapped on E = −Σ J e·e over pairs of unit vectors, so a positive J favours parallel spins.", "The model leaves out anisotropy, which can hold a collinear order against a small gain.", "The Curie–Weiss temperature is much rougher than an ordering temperature, and can have the wrong sign where couplings compete.", "A coupling's neighbours are the number of such pairs that an atom of its first site has, on average.", "The remaining notes are on the crystal's structure and ground state.", "r²SCAN puts the magnetic metals Cr, Fe and Co too low in energy beside many of their compounds, so one that has been made can seem unstable, most of all where that element is among its competing phases.", "r²SCAN can give a metal moments that are too large, or that the real one lacks, and can choose the wrong order."], "caution": "Some of these results are doubtful; see the notes after them.", "structure": {"cell": {"a": 3.868, "c": 3.817}, "sites": [["Sc", "1a", 0, 0, 0], ["Co", "2e", 0, 0.5, 0.5], ["Ni", "1c", 0.5, 0.5, 0], ["C", "1d", 0.5, 0.5, 0.5]], "relaxed_in": "r²SCAN", "starting_structure": "a calculated one from the Alexandria database"}, "values": {"curie_temperature_K": null, "mean_field_temperature_K": null, "curie_weiss_temperature_K": 608, "model_keeps_the_order": false, "magnon_bandwidth_meV": null, "mean_spins_with_what_they_induce_μB": {"Co": 1.57}, "chief_couplings": [{"pair": "Co–Co", "distance_Å": 2.74, "neighbours": 4, "J_meV": 8.5}, {"pair": "Co–Co", "distance_Å": 3.82, "neighbours": 2, "J_meV": 35.7}, {"pair": "Co–Co", "distance_Å": 3.87, "neighbours": 2, "J_meV": 2.4}, {"pair": "Co–Co", "distance_Å": 3.87, "neighbours": 2, "J_meV": -2.0}, {"pair": "Co–Co", "distance_Å": 4.7, "neighbours": 8, "J_meV": -8.6}, {"pair": "Co–Co", "distance_Å": 5.43, "neighbours": 4, "J_meV": 18.7}, {"pair": "Co–Co", "distance_Å": 5.43, "neighbours": 4, "J_meV": -0.6}, {"pair": "Co–Co", "distance_Å": 5.47, "neighbours": 4, "J_meV": 11.3}, {"pair": "Co–Co", "distance_Å": 7.74, "neighbours": 2, "J_meV": 4.3}, {"pair": "Co–Co", "distance_Å": 7.74, "neighbours": 2, "J_meV": -0.4}]}, "ground_state": {"method": "r²SCAN", "program": "dft", "energy_above_hull_meV_per_atom": 103, "magnetic_order": "ferromagnetic"}, "notes_on_the_results": {"notes": ["In this calculation it is a metal. The moments on Sc (0.29 μB), Ni (0.42 μB) and C (0.12 μB) count as induced, and not as spins. Induced moments are by Hirshfeld's partitioning.", "All of one atom's couplings add up to: Co +157 meV. The model fades them out between 12 and 24 Å, and each sum is of the faded ones, though the chief couplings are given whole.", "Cooled in UppASD, the model ends in another collinear order, 45 meV per spin below this order. That gain is 36.6% of the cooled state's energy. In that state the Co–Co pairs at 2.74 Å that are parallel in this order have a mean cosine of −1.00, and the Co–Co pairs at 4.70 Å that are parallel in this order have a mean cosine of −1.00.", "In a classical Monte Carlo (UppASD) the cooled state orders at 836 K, against 959 K in mean field. Since that state isn't the collinear order that was calculated, neither of its temperatures is given as a value. Couplings from small turns may not hold so far from the calculated order, so they suggest only that turning some spins would lower it.", "The response is on a k-mesh of 1,458 points, with a smearing of 0.1 eV.", "A metal's distant couplings converge slowly. In our test on 142 metals of up to 16 atoms, by the force theorem, a k-mesh 1.5 times as fine, with the couplings faded out by 36 Å, changed the mean-field temperature by a median 1%. It changed those stiffnesses and magnon speeds that we would give as values by a median 3%, and one in ten by over 14%, and it reversed the order's stability against small turns in 9 of the metals."]}, "run_times": {"this_property": ["r²SCAN single point (5 atoms, 250 k-points, spin-polarised, light settings): 4 s on 4 vCPUs (AMD EPYC).", "r²SCAN single point with exchange couplings (5 atoms, 1,458 k-points, spin-polarised): 9.8 min on 4 vCPUs (Intel Xeon).", "UppASD, classical Heisenberg Monte Carlo temperature scan with the model's ground state (2 spins and 2,044 couplings per cell, supercells of some thousands of spins): 8.0 min on 4 vCPUs (AMD EPYC).", "Together these used 72 vCPU-minutes."]}}